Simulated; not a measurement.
{"film": "amorphous In–Zn oxide (In:Zn = 1:3)", "defect": "one H in an oxygen vacancy", "method": "Plane-wave PAW DFT in VASP 6.6.1, with the potentials In_d, Ga_d_GW, Zn, O and H, at 450 eV, in a periodic amorphous cell of about 72 metal atoms, made self-consistent at the one k-point (¼, ¼, ¼). Each run begins with a rough one in PBEsol, which in a charged cell gives a BRMIX warning, as it starts from neutral atoms. Every run is a single point at a structure that r²SCAN relaxed in our DFT code, in a cell that a learned potential had quenched. A defect's structure is a minimum from a search about one site. It needn't be the lowest there, nor its charge the stable one. The cell has one defect for about 100 O, and a uniform background cancels any charge. Its O are matched to the perfect film's by the least movement, which also names any vacant site, and a distance from the defect is from the nearest of that site and its H. r²SCAN and LAK are meta-GGAs, and HSE06 is a screened hybrid. A quadrupole coupling, as NMR sees it, is C_Q = eQV_zz/h, where V_zz is the largest principal value in size of the electric field gradient at the nucleus, with the atoms at rest and no spin. η is that tensor's asymmetry, from 0 to 1, and near 1 the sign of C_Q means little. Q is 2.85783 for ²H, −25.58 for ¹⁷O, 772 for ¹¹⁵In, 107 for ⁷¹Ga and 122 for ⁶⁷Zn, in mb (Pyykkö, Mol. Phys. 116, 1328, 2018), the last good to 8%. The cores are frozen, so their polarisation is left out. The atoms described are any H, any hydroxyl's O, the nearest metal to any H on metal and, where electrons are trapped, the nearby metal or pair of metals whose spheres gain most s electrons in r²SCAN. Beside an H, those must also match the metals that hold the electrons in our DFT code. If that leaves no O or no metal, the most changed one is added, which is that within 4 Å whose 1s level the defect moves most, up or down. In, Ga and Zn count as bonded to O within 2.65, 2.35 and 2.5 Å, and to H within 2.45, 2.2 and 2.25, and H to O within 1.3. Sites with no such form, which can be most of them, give no value. Two sites that lead to one form count once, and a quantity is over those that have it in all its methods.", "film's_making": "The film is modelled by 7 cubic, periodic and stoichiometric cells of 153 atoms, with no surface and no hydrogen of their own. A learned potential cooled each from a melt, at 30 K/ps from 1,900 to 700 K, at no pressure. Most compositions were cooled more slowly, but those like this one then tend to crystallise. 3 more of this film's cells were dropped for beginning to crystallise. r²SCAN relaxed the cells to zero pressure, though a cube keeps a shear stress of about 1 GPa, and aged them: it put a vacancy (neutral, and +2) or a proton at each O, or a hydride beside each metal atom, relaxed, undid that and relaxed again, and kept any form that was over 0.04 eV lower with no O–O or metal–metal bond. A wider search can still find lower ones. A sputtered or ALD film isn't made so, and its structure may differ.", "known_errors": "Against PySCF's r²SCAN with all electrons in 11 small molecules, the gradients at In, Ga and Zn were on average 10 to 12% too small with the usual potentials, and 2 to 4% with semicore ones, which free the next s and p shells. With either they were about 4% too small at O, and 3% too large at H. In four cells of amorphous InGaZnO₄, semicore potentials raised In's by 10%, Ga's by 9% and Zn's by 4%. No value here is corrected for that. In five defects' cells with the usual potentials, a cutoff of 600 eV or four k-points moved an element's in r²SCAN by under 1% on average. No larger cell was tried, and no second code has repeated a film.", "lab_check": "Against seven measured couplings of Zn, Ga and O in crystalline oxides and hydroxides, r²SCAN's median miss was 20%, which misses our bar of 15%, LAK's 20% and HSE06's 18%. r²SCAN's were 20 to 26% too small at three Ga, 43% at the one Zn, and up to 17% too large at three O. With semicore potentials, which we tried afterwards, its median miss was 18%. We found none at In or H, or in a film.", "summary_of": "Quadrupole couplings", "density_g/cm³": 6.03, "cells": 7, "the size of ²H's C_Q at an H on metal at charge +1, in MHz": {"values": 21, "how_many_of_those_are_of_a_form_that": {"leaves a lasting rearrangement of the film": 3, "relaxes to another structure in HSE06": 1, "lies over another that a wider search found at its site": 1}, "mean": {"r²SCAN": 0.049, "LAK": 0.051, "HSE06": 0.051}, "standard_deviation": {"r²SCAN": 0.015, "LAK": 0.016, "HSE06": 0.016}, "least": {"r²SCAN": 0.028, "LAK": 0.029, "HSE06": 0.03}, "most": {"r²SCAN": 0.09, "LAK": 0.092, "HSE06": 0.093}, "mean_by_the_atom's_neighbours,_or_for_a_hydroxyl's_H_by_its_O's": {"InZn (7 values)": {"r²SCAN": 0.058, "LAK": 0.059, "HSE06": 0.06}, "InZn2 (3 values)": {"r²SCAN": 0.043, "LAK": 0.044, "HSE06": 0.044}, "Zn2 (8 values)": {"r²SCAN": 0.05, "LAK": 0.051, "HSE06": 0.052}}}, "the size of ²H's C_Q at an H on metal at charge −1 (with two electrons trapped on metals), in MHz": {"values": 27, "how_many_of_those_are_of_a_form_that": {"is shallow in r²SCAN, and may ionise in a larger cell": 26, "lies over another that a wider search found at its site": 16, "is of a sort that in HSE06 is almost never as stable as charge +1, except in Ga-rich films with no In": 27, "relaxes to another structure in HSE06": 1, "leaves a lasting rearrangement of the film": 3}, "mean": {"r²SCAN": 0.063, "LAK": 0.065, "HSE06": 0.065}, "standard_deviation": {"r²SCAN": 0.014, "LAK": 0.014, "HSE06": 0.014}, "least": {"r²SCAN": 0.031, "LAK": 0.032, "HSE06": 0.032}, "most": {"r²SCAN": 0.092, "LAK": 0.095, "HSE06": 0.095}, "mean_by_the_atom's_neighbours,_or_for_a_hydroxyl's_H_by_its_O's": {"InZn (7 values)": {"r²SCAN": 0.065, "LAK": 0.067, "HSE06": 0.067}, "Zn2 (15 values)": {"r²SCAN": 0.061, "LAK": 0.062, "HSE06": 0.063}}}, "the size of ¹¹⁵In's C_Q at a metal with a share of the trapped electrons at charge −1 (with two electrons trapped on metals), in MHz": {"values": 21, "how_many_of_those_are_of_a_form_that": {"is shallow in r²SCAN, and may ionise in a larger cell": 21, "lies over another that a wider search found at its site": 14, "is of a sort that in HSE06 is almost never as stable as charge +1, except in Ga-rich films with no In": 21, "relaxes to another structure in HSE06": 1, "leaves a lasting rearrangement of the film": 2}, "mean": {"r²SCAN": 242, "LAK": 253, "HSE06": 262}, "standard_deviation": {"r²SCAN": 82, "LAK": 84, "HSE06": 86}, "least": {"r²SCAN": 73, "LAK": 79, "HSE06": 83}, "most": {"r²SCAN": 428, "LAK": 441, "HSE06": 455}, "mean_by_the_atom's_neighbours,_or_for_a_hydroxyl's_H_by_its_O's": {"3 O (3 values)": {"r²SCAN": 399, "LAK": 412, "HSE06": 423}, "4 O (11 values)": {"r²SCAN": 213, "LAK": 224, "HSE06": 232}, "5 O (3 values)": {"r²SCAN": 225, "LAK": 238, "HSE06": 246}}}, "the size of ¹⁷O's C_Q at the most changed O within 4 Å at charge +1, in MHz": {"values": 21, "how_many_of_those_are_of_a_form_that": {"leaves a lasting rearrangement of the film": 3, "relaxes to another structure in HSE06": 1, "lies over another that a wider search found at its site": 1}, "mean": {"r²SCAN": 2.89, "LAK": 2.76, "HSE06": 3.0}, "standard_deviation": {"r²SCAN": 1.0, "LAK": 0.93, "HSE06": 1.06}, "least": {"r²SCAN": 1.16, "LAK": 1.15, "HSE06": 1.16}, "most": {"r²SCAN": 5.04, "LAK": 4.79, "HSE06": 5.22}, "mean_by_the_atom's_neighbours,_or_for_a_hydroxyl's_H_by_its_O's": {"In2Zn2 (4 values)": {"r²SCAN": 3.44, "LAK": 3.23, "HSE06": 3.61}, "InZn3 (10 values)": {"r²SCAN": 2.8, "LAK": 2.68, "HSE06": 2.9}, "Zn4 (4 values)": {"r²SCAN": 2.6, "LAK": 2.51, "HSE06": 2.69}}}, "the size of ¹⁷O's C_Q at the most changed O within 4 Å at charge −1 (with two electrons trapped on metals), in MHz": {"values": 27, "how_many_of_those_are_of_a_form_that": {"is shallow in r²SCAN, and may ionise in a larger cell": 26, "lies over another that a wider search found at its site": 16, "is of a sort that in HSE06 is almost never as stable as charge +1, except in Ga-rich films with no In": 27, "relaxes to another structure in HSE06": 1, "leaves a lasting rearrangement of the film": 3}, "mean": {"r²SCAN": 3.43, "LAK": 3.25, "HSE06": 3.57}, "standard_deviation": {"r²SCAN": 1.33, "LAK": 1.24, "HSE06": 1.38}, "least": {"r²SCAN": 1.11, "LAK": 1.19, "HSE06": 1.11}, "most": {"r²SCAN": 5.91, "LAK": 5.6, "HSE06": 5.96}, "mean_by_the_atom's_neighbours,_or_for_a_hydroxyl's_H_by_its_O's": {"In2Zn2 (3 values)": {"r²SCAN": 1.9, "LAK": 1.81, "HSE06": 2.04}, "InZn2 (6 values)": {"r²SCAN": 4.93, "LAK": 4.7, "HSE06": 5.13}, "InZn3 (3 values)": {"r²SCAN": 2.5, "LAK": 2.42, "HSE06": 2.6}, "Zn3 (3 values)": {"r²SCAN": 3.97, "LAK": 3.73, "HSE06": 4.1}, "Zn4 (5 values)": {"r²SCAN": 2.43, "LAK": 2.34, "HSE06": 2.49}}}, "the size of ⁶⁷Zn's C_Q at a metal with a share of the trapped electrons at charge −1 (with two electrons trapped on metals), in MHz": {"values": 25, "how_many_of_those_are_of_a_form_that": {"is shallow in r²SCAN, and may ionise in a larger cell": 23, "is of a sort that in HSE06 is almost never as stable as charge +1, except in Ga-rich films with no In": 25, "lies over another that a wider search found at its site": 12, "relaxes to another structure in HSE06": 1, "leaves a lasting rearrangement of the film": 2}, "mean": {"r²SCAN": 26.9, "LAK": 27.8, "HSE06": 27.9}, "standard_deviation": {"r²SCAN": 10.5, "LAK": 10.6, "HSE06": 10.6}, "least": {"r²SCAN": 11.6, "LAK": 11.7, "HSE06": 12.1}, "most": {"r²SCAN": 44.5, "LAK": 45.5, "HSE06": 45.7}, "mean_by_the_atom's_neighbours,_or_for_a_hydroxyl's_H_by_its_O's": {"2 O (7 values)": {"r²SCAN": 40.4, "LAK": 41.4, "HSE06": 41.5}, "2 O and 1 H (3 values)": {"r²SCAN": 23.0, "LAK": 23.7, "HSE06": 23.9}, "3 O (14 values)": {"r²SCAN": 21.4, "LAK": 22.3, "HSE06": 22.5}}}, "the size of ⁶⁷Zn's C_Q at the nearest metal to an H on metal at charge +1, in MHz": {"values": 20, "how_many_of_those_are_of_a_form_that": {"leaves a lasting rearrangement of the film": 3, "relaxes to another structure in HSE06": 1, "lies over another that a wider search found at its site": 1}, "mean": {"r²SCAN": 17.6, "LAK": 17.9, "HSE06": 18.1}, "standard_deviation": {"r²SCAN": 6.6, "LAK": 6.6, "HSE06": 6.9}, "least": {"r²SCAN": 9.2, "LAK": 9.5, "HSE06": 9.7}, "most": {"r²SCAN": 38.9, "LAK": 39.3, "HSE06": 40.7}}, "the size of ⁶⁷Zn's C_Q at the nearest metal to an H on metal at charge −1 (with two electrons trapped on metals), in MHz": {"values": 23, "how_many_of_those_are_of_a_form_that": {"is shallow in r²SCAN, and may ionise in a larger cell": 22, "is of a sort that in HSE06 is almost never as stable as charge +1, except in Ga-rich films with no In": 23, "lies over another that a wider search found at its site": 13, "relaxes to another structure in HSE06": 1, "leaves a lasting rearrangement of the film": 2}, "mean": {"r²SCAN": 20.7, "LAK": 21.1, "HSE06": 21.4}, "standard_deviation": {"r²SCAN": 5.9, "LAK": 6.0, "HSE06": 6.1}, "least": {"r²SCAN": 11.4, "LAK": 11.6, "HSE06": 11.7}, "most": {"r²SCAN": 33.9, "LAK": 34.7, "HSE06": 34.9}}}